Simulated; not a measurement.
{"formula": "KIn(SeO3)2", "space_group": "Pnma", "property": "spin–orbit splittings at the band edges", "method": {"name": "r²SCAN with spin–orbit coupling", "program": "dft", "known_error": "In our tests on 11 semiconductors with no atom heavier than tellurium, r²SCAN's split-off energies were typically 5% under the measured ones (in Carrier and Wei, arXiv:cond-mat/0403409), while its gaps are usually too narrow, and its spin splittings have had only one test against measurement (Sakano et al., arXiv:1205.3005)."}, "notes": ["The bands, and so the gap, were made self-consistent with spin–orbit coupling, with no atom moved.", "The crystal has an inversion, which with time reversal keeps every level twofold, so no band's spins are split.", "The remaining notes are on the crystal's structure and ground state.", "The gap in r²SCAN is typically 20 to 30% too narrow, by our tests."], "values": {"r²SCAN_gap_without_the_coupling_eV": 3.87, "r²SCAN_gap_with_the_coupling_eV": 3.87, "valence_top_at": "Γ", "conduction_bottom_at": "Γ", "valence_spin_splitting_meV": 0, "valence_spin_splitting_coefficient_α_eV_Å": 0, "conduction_spin_splitting_meV": 0, "conduction_spin_splitting_coefficient_α_eV_Å": 0}, "structure": {"cell": {"a": 13.27, "b": 5.579, "c": 8.393}, "sites": [["K", "4c", 0.1232, 0.25, 0.007], ["In", "4c", 0.3994, 0.25, 0.1918], ["Se", "4c", 0.2073, 0.25, 0.4856], ["Se", "4c", 0.4379, 0.25, 0.7916], ["O", "4c", 0.331, 0.25, 0.4279], ["O", "4c", 0.4863, 0.25, 0.9779], ["O", "8d", 0.0006, 0.5143, 0.2064], ["O", "8d", 0.2111, 0.0128, 0.6136]], "relaxed_in": "r²SCAN", "starting_structure": "a measured one from the Crystallography Open Database"}, "ground_state": {"method": "r²SCAN", "program": "dft", "energy_above_hull_meV_per_atom": 0, "magnetic_order": "none"}, "notes_on_the_results": {"notes": ["Without the coupling, neither edge is a threefold level that lies clear of the other bands, so no split-off energy is given."]}, "run_times": {"this_property": ["r²SCAN+SOC single point with band energies (40 atoms, 16 k-points, with a search for the band edges over many further k-points): 32 s on 16 vCPUs (AMD EPYC)."]}}